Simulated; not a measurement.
{"formula": "Ca6CeTe8", "space_group": "Fm-3m", "property": "relaxed structure and formation energy", "method": {"name": "r²SCAN+rVV10", "program": "dft", "known_error": "On compounds with a large volume per atom in our tests, it missed measured formation enthalpies by 0.06 eV per atom and volumes by 1.7% on average. Its competing phases and elements may have used any of our builds. Put on one zero, their energies agreed within 0.13 meV per atom in nine of ten, but about one magnetic run in fifty ended in another state."}, "notes": ["A learned potential took the relaxation's first steps, and DFT finished it. No distortion of lower symmetry was looked for, except any that an order of spins or orbitals brings, so the crystal may be unstable against one.", "The values with spin–orbit coupling rest on a further run, with no atom moved. All the others leave it out.", "The hull is built from a list of measured and predicted phases of these elements, in the same method. Most of those were relaxed by a learned potential and then loosely by DFT, which in a few left the potential's cell as it was.", "A label such as Te1 counts that element's sites, in the structure's order.", "The formation energy is relative to fcc Ca, fcc Ce and trigonal Te.", "Our list of phases has no other structure of this formula, so none was compared.", "r²SCAN leaves the 4f electron of trivalent Ce at the Fermi level, which can make an insulator a metal. A partly filled 4f shell has several states in r²SCAN, and a calculation can end in one that is up to 0.1 eV per atom above the lowest.", "Without spin–orbit coupling, a narrow gap in r²SCAN+rVV10 of a compound of Sb, Te, Hg or Tl can be too wide as well as too narrow.", "With spin–orbit coupling a gap in r²SCAN+rVV10 is usually too narrow, so it needn't be nearer the real one than the gap without."], "caution": "Some of these results are doubtful; see the notes after them.", "structure": {"cell": {"a": 12.66}, "sites": [["Ca", "24d", 0, 0.25, 0.25], ["Ce", "4a", 0, 0, 0], ["Te", "8c", 0.25, 0.25, 0.25], ["Te", "24e", 0.2451, 0, 0]], "relaxed_in": "r²SCAN+rVV10", "before_relaxation": {"source": "a calculated one from the Alexandria database", "space_group": "Fm-3m", "cell": {"a": 12.768}, "sites": [["Ca", "24d", 0, 0.25, 0.25], ["Ce", "4a", 0, 0, 0], ["Te", "8c", 0.25, 0.25, 0.25], ["Te", "24e", 0.2441, 0, 0]]}}, "values": {"formation_energy_eV_per_atom": -1.785, "energy_above_hull_meV_per_atom": 59, "cohesive_energy_eV_per_atom": 4.3, "band_gap_eV": 0.71, "gap_is_direct": true, "least_direct_gap_eV": 0.71, "density_g_per_cm3": 4.59, "volume_Å3_per_atom": 33.82, "magnetic_order": "none", "formation_energy_with_spin_orbit_eV_per_atom": -1.782, "band_gap_with_spin_orbit_eV": 0.53, "least_direct_gap_with_spin_orbit_eV": 0.53, "dimensions_of_bonding": 3, "is_polar": false, "nearest_neighbours_Å": {"Ce–Te": 3.1, "Ca–Te": 3.16}, "neighbours": {"Ca": "6 Te (2 at 3.16 and 4 at 3.17 Å) [CaTe₆ octahedron]", "Ce": "6 Te at 3.10 Å [CeTe₆ octahedron]", "Te1": "6 Ca at 3.16 Å", "Te2": "1 Ce at 3.10 Å and 4 Ca at 3.17 Å"}, "lowest_mixture_of_other_formulas": [{"formula": "CaTe", "space_group": "Fm-3m", "share_of_atoms": 0.8, "formation_energy_eV_per_atom": -1.927, "structure_is_from": "the Materials Project"}, {"formula": "Ce10Te19", "space_group": "P4_2/n", "share_of_atoms": 0.176, "formation_energy_eV_per_atom": -1.563, "structure_is_from": "the Materials Project"}, {"formula": "CeTe3", "space_group": "Cmcm", "share_of_atoms": 0.024, "formation_energy_eV_per_atom": -1.173, "structure_is_from": "the Materials Project"}], "energy_above_that_mixture_meV_per_atom": 59}, "notes_on_the_results": {"notes": ["Through its 6 Te, Ca shares edges with 8 Ca and 2 Ce, and corners with 6 Ca (Ca–Te–Ca 178 to 180°). Through its 6 Te, Ce shares edges with 12 Ca.", "No moments survive from a start with parallel spins.", "The band gap is direct, at Γ.", "Its Ce comes out tetravalent, with no moment, which is doubtful in a compound without N, O, F or Cl: in our tests Ce was trivalent in all 30 such compounds that had a gap and a measured structure, though most of their formulas ask for that. So the real crystal, if it exists, may have moments on Ce, and then a narrower gap or none, whatever the method's usual error."]}, "run_times": {"relaxation_and_ground_state": ["The learned potential PET-MAD, first guess at the structure, which DFT may not use (15 atoms): 12 s on 4 vCPUs (AMD EPYC).", "r²SCAN+rVV10 single point, 4 runs (15 atoms): from 13 s (3×3×3 k-mesh) to 26 s (16 k-points, spin-polarised) on 4 vCPUs (Intel Xeon), summing to 86 s.", "r²SCAN+rVV10 relaxation (15 atoms, 4×4×4 k-mesh, 5 steps): 18 s on 16 vCPUs (Intel Xeon).", "r²SCAN+rVV10 single point with band energies (15 atoms, 4×4×4 k-mesh, bands at 20 k-points): 24 s on 16 vCPUs (Intel Xeon).", "r²SCAN+rVV10 single point with band energies (15 atoms, 4×4×4 k-mesh, bands at 2 k-points): 27 s on 4 vCPUs (Intel Xeon).", "r²SCAN+rVV10+SOC single point with band energies, 2 runs (15 atoms, 3×3×3 k-mesh): 15 s (with a search for the band edges over many further k-points) and 17 s (bands at 7 k-points) on 16 vCPUs (Intel Xeon).", "Together these used 28 vCPU-minutes."]}}